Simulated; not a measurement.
{"subject": "4H-SiC with Sb on 2.78% of the Si sites (1.3×10²¹ cm⁻³)", "series": ["Dopants on 2.78% of the Si sites of 4H-SiC (1.3×10²¹ cm⁻³)", "Sb on Si in 4H-SiC"], "host": {"name": "4H-SiC", "space_group": "P6_3mc", "conventional_vectors_ang": {"a": [1.539, -2.665, 0.0], "b": [-3.078, 0.0, 0.0], "c": [0.0, 0.0, -10.077]}, "about": "Its lattice was relaxed beforehand in our DFT code, with r²SCAN.", "conduction_edge_at": "M", "valence_edge_at": "Γ"}, "cell": {"about": "One neutral dopant in a periodic cell with the undoped lattice, so the dopants form an ordered array, all of them substitutional, with no pairs, clusters or compensating defects. It doesn't show whether so much can be dissolved, or how much of it would be active in a real sample. In particular, one neutral dopant can't form a negative DX centre by taking another's electron.", "formula": "Si35C36Sb", "nearest_dopants_apart_ang": 9.2, "vectors_ang": [[9.233, 0.0, 0.0], [-4.617, 7.996, 0.0], [0.0, 0.0, 10.077]]}, "structure": {"method": "r²SCAN in VASP 6.6.1 (our patched build), on a k-mesh of 3×3×3, through Γ, with our own optimiser. PBEsol first relaxed 12 starts with no symmetry in a cell of 72 atoms: the dopant on each of the 2 distinct sites, and on the best one or two, with its neighbours moved out or in, with a bond broken in either of two ways, and shaken. r²SCAN then relaxed the lowest few there, each with the symmetry that it nearly had, and the best once more with no symmetry and a bond stretched. A form with less symmetry is taken only if it's lower by about 0.03 eV. In r²SCAN, a dopant whose valence differs from the replaced atom's began with a moment, and unless one is given lost it, or was lower without it. A hybrid's own relaxation, which wasn't run, might trap a carrier that this leaves free.", "site": "Si 2a, beside 4 C (quasi-cubic)", "point_group": "3m", "keeps_the_site's_symmetry": true, "dopant's_move_ang": 0.01, "bonds_ang": ["C 2.054", "C 2.054", "C 2.054", "C 2.062"], "the_replaced_atom's_bonds_ang": ["C 1.883", "C 1.883", "C 1.883", "C 1.889"], "atoms_near_the_dopant_ang": ["Sb 0.000 0.000 0.000", "C 0.000 -1.933 -0.694", "C -1.674 0.967 -0.694", "C 1.674 0.967 -0.694", "C 0.000 0.000 2.062", "Si -1.556 2.704 -0.007", "Si 1.564 -2.700 -0.007", "Si 3.120 -0.005 -0.007", "Si 1.556 2.704 -0.007", "Si -3.120 -0.005 -0.007", "Si -1.564 -2.700 -0.007", "Si -1.569 -0.906 2.557", "C 0.000 0.000 -3.134", "Si 1.569 -0.906 2.557", "Si 0.000 1.812 2.557", "Si 0.000 -1.810 -2.578", "Si -1.568 0.905 -2.578", "Si 1.568 0.905 -2.578", "C -1.538 2.662 1.878", "C 1.537 -2.663 1.878", "C 3.075 0.001 1.878", "C 1.538 2.662 1.878", "C -3.075 0.001 1.878", "C -1.537 -2.663 1.878", "C 3.075 -1.775 -0.642", "C 0.000 3.551 -0.642", "C -3.075 -1.775 -0.642"], "other_forms": [{"energy_over_it_eV": 0.0, "site": "Si 2b, beside 4 C (hexagonal)", "point_group": "3m", "keeps_the_site's_symmetry": true, "dopant's_move_ang": 0.0, "bonds_ang": ["C 2.056", "C 2.056", "C 2.056", "C 2.068"]}], "notes": ["Another site or form lies close, and the other methods might prefer it."]}, "lattice_strain": {"method": "r²SCAN in VASP 6.6.1 (our patched build): the doped cell's stress, less the undoped cell's and corrected for the plane waves' cutoff and the forces left on its atoms, over the host's stiffness. This is the strain that would free the cell, to first order, averaged over the dopant's orientations. It includes the free carriers' own effect. The bands below are at the undoped lattice, and the gap's further change is the undoped host's under this strain, in r²SCAN.", "known_error": "Against measured lattices, for 17 dopants in Si, Ge, diamond, GaAs, GaSb and two oxides, the median error in the strain over the dopants' density was 0.25 Å³, or 9%, with every sign right, which passed our check. In those oxides, Nb's in SrTiO₃ was 1% too large, and Sn's in In₂O₃ 37% too small. It has no layered host.", "mean_linear_strain_percent": 0.435, "by_axis_percent": {"across c": 0.424, "along c": 0.457}, "linear_strain_over_the_dopants'_density_ang3": 3.24, "gap's_further_change_eV": -0.008}, "bands": {"method": "Each method is a self-consistent run in VASP 6.6.1 (our patched build) on the structure above, with a Gaussian smearing of 0.08 eV and no spin–orbit coupling. Our own script unfolds its orbitals by projecting them on the host's Bloch states. A doped cell's band edge is where most of the weight of the host's edge state has gone, so the dopant's own states may lie in the gap beyond it. Where the dopant splits degenerate states, an edge or valley is the mean of those that fold onto one k-point of the cell. Changes are from the same cell with no dopant, and an edge's own shift is against the mean potential at the cores of the host's atoms beyond the dopant's neighbours. A share on an atom is that of the weight within all the atoms' spheres. Carriers count as free where over half of their orbital (or 35%, if that gives a whole number of them) lies on the host's few states nearest the edge, or nearly all on its nearest dozen, and the edge itself holds some. Two filled orbitals that share one such state evenly count as one. The plane waves reach 430 eV, with the PAW files C_GW, Sb_GW and Si_GW. The undoped host's Fermi surface for that many carriers comes from fine k-meshes of its primitive cell, in the same method, at 0 K, and gives the rigid bands' values. The unfolded band's shift and slope at 4 pairs of k-points then give the values with the dopant, and those with the same carriers in a uniform background in its place. Those points lie away from the array's Bragg planes, on HSE06's surface for the nearest of 0.5, 1, 2 or 3 carriers in the cell. An ordered array also slows an orbital just by mixing in the host's states that it folds nearby, as a random alloy wouldn't. So the slope is divided by that which the same mixture of up to 14 of the nearest would have in the rigid bands. The Fermi level and the edges keep the array's repulsion between those states, except among nearly level ones, whose mean is taken. The optical mass is ne²/ε₀ωp², with ωp unscreened, so a measured plasma edge lies lower by about √ε∞. It has no enhancement by phonons. None of these functionals has the carriers' dynamical screening, which narrows a real doped crystal's gap, and only the hybrid has part of their exchange. The array folds host states near the conduction edge onto each other, and the dopant's self-consistent potential mixes them. The scattering potential is the root-mean-square matrix element between those that first become nearly level, about 0.40 eV from the edge and 0.79 Å⁻¹ apart, times the cell's volume. Where a second band is nearly level at the same wavevector, the mean includes the element with it too, which may be zero by symmetry. In the Born approximation the rate of scattering between them goes as its square. It isn't a mobility, and says nothing of scattering between other states. It's left out where the dopant mixes them strongly with further levels.", "known_error": "The masses missed our check against measured plasma energies: for 10 pairs of host and dopant, HSE06's median error was 32%, and the meta-GGAs' 19 to 34%. In HSE06, Mo in In₂O₃ got no mass, and counts as a miss. P in Ge was within 1%, Sn in In₂O₃ about 10% too light, C in GaAs 45% too heavy, and Nb in SrTiO₃ 65% too light. Two labs' masses for Al in ZnO themselves differ by a factor of 1.8. The rise of the absorption edge, or of the Fermi level over the valence edge, missed our check: for 10 donors in oxides and GaN, HSE06's was always above the measured one, by a median of 0.24 eV, or 82%, and the meta-GGAs' by 0.23 to 0.29 eV. It had the right order in 39 of the 41 pairs of one lab's samples that differ by over 0.05 eV. The gap's narrowing by carriers missed our check: for Si in β-Ga₂O₃ and Zn in GaAs, HSE06 gave only about 12% of that inferred from measurements, and the meta-GGAs about 5%. In our tests on F in ZnO and Al in Si, a cutoff of 620 eV with finer grids moved the meta-GGAs' change of gap, Fermi level and mass by at most 1%. For Al in 54 atoms of Si, a finer k-mesh moved HSE06's by 3%, 1% and under 1%. The array's shape matters. For 147 dopants in two shapes of cell, scaled to one concentration, r²SCAN's change of gap differed by a median of 0.012 eV (28% of it), and for one in ten by over 0.04 eV, or more than its own size. Between two shapes of cell, for 120 donors and acceptors in r²SCAN, the dopant's effect on the Fermi level differed by a median of 0.006 eV (2% of its depth), and for one in ten by over 0.04 eV (9%). Its effect on the mass differed by under 4% of the mass for nine in ten.", "HSE06, a screened hybrid": {"k_mesh": "2×2×2, shifted off Γ", "spin": "It was run without spin.", "outcome": "Each dopant gives 1 free electron to the host's conduction band, or 1.3×10²¹ cm⁻³.", "undoped_gap_eV": 3.137, "gap_change_eV": -0.084, "conduction_edge": {"shift_eV": -0.133, "weight_kept_percent": 99, "on_the_dopant_percent": 7.1}, "valence_edge": {"shift_eV": -0.049, "weight_kept_percent": 99, "on_the_dopant_percent": 1.2}, "free_electrons": {"with_the_dopant": {"fermi_level_above_the_conduction_edge_eV": 0.381, "fermi_level_above_the_valence_edge_eV": 3.434, "optical_mass_in_electron_masses": 0.431, "unscreened_plasma_energy_eV": 2.07}, "undoped_in_a_uniform_background": {"gap_change_eV": -0.046, "fermi_level_above_the_conduction_edge_eV": 0.384, "optical_mass_in_electron_masses": 0.426, "unscreened_plasma_energy_eV": 2.08}, "undoped_with_rigid_bands": {"fermi_level_above_the_conduction_edge_eV": 0.377, "optical_mass_in_electron_masses": 0.432, "optical_mass_by_axis": {"across c": 0.364, "along c": 0.691}, "unscreened_plasma_energy_eV": 2.07, "states_at_the_fermi_level_per_eV_cm3": 7.6e+21}}, "band_at_the_fermi_surface": {"slope_over_the_undoped_band's": 1.0, "at_each_pair_of_k_points": [0.99, 1.02, 1.0, 1.0], "with_only_the_seven_nearest_put_down_to_the_array": 1.0, "with_the_array's_own_slowing": 0.99, "weight_kept_percent": 98, "on_the_dopant_percent": 7.4, "mostly_in_its_shell": "s", "on_the_replaced_atom_when_undoped_percent": 1.9}, "scattering_potential_for_electrons_eV_ang3": 9.0}, "r²SCAN, a meta-GGA": {"k_mesh": "6×6×6, shifted off Γ", "spin": "It was run without spin.", "outcome": "Each dopant gives 1 free electron to the host's conduction band, or 1.3×10²¹ cm⁻³.", "undoped_gap_eV": 2.605, "gap_change_eV": -0.055, "conduction_edge": {"shift_eV": -0.105, "weight_kept_percent": 99, "on_the_dopant_percent": 7.2}, "valence_edge": {"shift_eV": -0.05, "weight_kept_percent": 99, "on_the_dopant_percent": 1.1}, "free_electrons": {"with_the_dopant": {"fermi_level_above_the_conduction_edge_eV": 0.379, "fermi_level_above_the_valence_edge_eV": 2.928, "optical_mass_in_electron_masses": 0.445, "unscreened_plasma_energy_eV": 2.04}, "undoped_in_a_uniform_background": {"gap_change_eV": -0.012, "fermi_level_above_the_conduction_edge_eV": 0.379, "optical_mass_in_electron_masses": 0.442, "unscreened_plasma_energy_eV": 2.05}, "undoped_with_rigid_bands": {"fermi_level_above_the_conduction_edge_eV": 0.378, "optical_mass_in_electron_masses": 0.442, "optical_mass_by_axis": {"across c": 0.375, "along c": 0.691}, "unscreened_plasma_energy_eV": 2.05, "states_at_the_fermi_level_per_eV_cm3": 7.7e+21}, "rigid_bands'_change_with_spin_orbit_coupling": {"fermi_level's_depth_eV": 0.0, "optical_mass_percent": 0}}, "band_at_the_fermi_surface": {"slope_over_the_undoped_band's": 0.99, "at_each_pair_of_k_points": [0.99, 1.01, 0.99, 0.99], "with_only_the_seven_nearest_put_down_to_the_array": 0.99, "with_the_array's_own_slowing": 0.97, "weight_kept_percent": 97, "on_the_dopant_percent": 7.7, "mostly_in_its_shell": "s", "on_the_replaced_atom_when_undoped_percent": 1.9}, "scattering_potential_for_electrons_eV_ang3": 9.0}, "TASK, a meta-GGA made for band gaps": {"k_mesh": "6×6×6, shifted off Γ", "spin": "It was run without spin.", "outcome": "Each dopant gives 1 free electron to the host's conduction band, or 1.3×10²¹ cm⁻³.", "undoped_gap_eV": 2.955, "gap_change_eV": -0.082, "conduction_edge": {"shift_eV": -0.132, "weight_kept_percent": 99, "on_the_dopant_percent": 7.3}, "valence_edge": {"shift_eV": -0.05, "weight_kept_percent": 99, "on_the_dopant_percent": 1.1}, "free_electrons": {"with_the_dopant": {"fermi_level_above_the_conduction_edge_eV": 0.429, "fermi_level_above_the_valence_edge_eV": 3.302, "optical_mass_in_electron_masses": 0.424, "unscreened_plasma_energy_eV": 2.09}, "undoped_in_a_uniform_background": {"gap_change_eV": -0.035, "fermi_level_above_the_conduction_edge_eV": 0.433, "optical_mass_in_electron_masses": 0.426, "unscreened_plasma_energy_eV": 2.09}, "undoped_with_rigid_bands": {"fermi_level_above_the_conduction_edge_eV": 0.431, "optical_mass_in_electron_masses": 0.427, "optical_mass_by_axis": {"across c": 0.368, "along c": 0.628}, "unscreened_plasma_energy_eV": 2.08, "states_at_the_fermi_level_per_eV_cm3": 7.2e+21}}, "band_at_the_fermi_surface": {"slope_over_the_undoped_band's": 1.01, "at_each_pair_of_k_points": [1.02, 1.05, 0.99, 0.99], "with_only_the_seven_nearest_put_down_to_the_array": 1.0, "with_the_array's_own_slowing": 0.97, "weight_kept_percent": 96, "on_the_dopant_percent": 8.0, "mostly_in_its_shell": "s", "on_the_replaced_atom_when_undoped_percent": 1.8}, "scattering_potential_for_electrons_eV_ang3": 12.0}, "LAK, a meta-GGA made for gaps and bonding": {"k_mesh": "6×6×6, shifted off Γ", "spin": "It was run without spin.", "outcome": "Each dopant gives 1 free electron to the host's conduction band, or 1.3×10²¹ cm⁻³.", "undoped_gap_eV": 3.008, "gap_change_eV": -0.083, "conduction_edge": {"shift_eV": -0.131, "weight_kept_percent": 99, "on_the_dopant_percent": 7.9}, "valence_edge": {"shift_eV": -0.048, "weight_kept_percent": 99, "on_the_dopant_percent": 1.2}, "free_electrons": {"with_the_dopant": {"fermi_level_above_the_conduction_edge_eV": 0.374, "fermi_level_above_the_valence_edge_eV": 3.3, "optical_mass_in_electron_masses": 0.456, "unscreened_plasma_energy_eV": 2.02}, "undoped_in_a_uniform_background": {"gap_change_eV": -0.034, "fermi_level_above_the_conduction_edge_eV": 0.372, "optical_mass_in_electron_masses": 0.453, "unscreened_plasma_energy_eV": 2.02}, "undoped_with_rigid_bands": {"fermi_level_above_the_conduction_edge_eV": 0.37, "optical_mass_in_electron_masses": 0.455, "optical_mass_by_axis": {"across c": 0.386, "along c": 0.704}, "unscreened_plasma_energy_eV": 2.02, "states_at_the_fermi_level_per_eV_cm3": 7.9e+21}}, "band_at_the_fermi_surface": {"slope_over_the_undoped_band's": 1.0, "at_each_pair_of_k_points": [1.01, 1.02, 0.99, 0.99], "with_only_the_seven_nearest_put_down_to_the_array": 1.0, "with_the_array's_own_slowing": 0.97, "weight_kept_percent": 97, "on_the_dopant_percent": 8.1, "mostly_in_its_shell": "d", "on_the_replaced_atom_when_undoped_percent": 1.9}, "scattering_potential_for_electrons_eV_ang3": 10.0}, "agreement": "The methods agree on the number of free carriers. At the undoped lattice the gap narrows in HSE06, r²SCAN, TASK and LAK. Against the rigid bands', the optical mass changes by no more than 8% in HSE06, r²SCAN, TASK and LAK."}, "repeat_in_a_second_code": {"method": "This case was drawn to be run in PBEsol in both VASP and Quantum ESPRESSO 7.5 (PseudoDojo's norm-conserving potentials, at 90 Ry), on the same structure and k-points. That tests the programs and potentials, and not the functional or our unfolding, since both take VASP's weights. Nor are these strains predictions, as the atoms aren't at rest in PBEsol.", "gap_change_eV": {"VASP": -0.044, "Quantum ESPRESSO": -0.044, "difference_percent": 0}, "conduction_band's_slope_over_the_undoped_one's": {"VASP": 0.992, "Quantum ESPRESSO": 0.99, "difference_percent": 0}, "scattering_potential_for_electrons_eV_ang3": {"VASP": 8, "Quantum ESPRESSO": 8, "difference_percent": 0}, "linear_strain_over_the_dopants'_density_ang3": {"VASP": 3.1, "Quantum ESPRESSO": 3.08, "difference_percent": -1}}, "run_times": ["PBEsol bands of the doped cell in Quantum ESPRESSO (72 atoms): 593 s on 32 vCPUs (Intel Xeon).", "PBEsol bands of the undoped cell in Quantum ESPRESSO (72 atoms): 506 s on 32 vCPUs (Intel Xeon)."]}